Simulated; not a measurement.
{"defect": "a vacancy of Si", "place": "4.0 Å into the Si from interface 1, Si(111) under SiO₂", "stack": "SiO₂ on Si(111)", "series": ["the Si vacancy in a stack of SiO₂ on Si(111), by its depth at interface 1, Si(111) under SiO₂"], "model": "The clean cell has 273 atoms and is 11.5 × 13.3 Å in the plane. It repeats 18 Å of Si and 12 Å of amorphous SiO₂, with no vacuum. In the plane the Si has r²SCAN's lattice constant (a = 5.444 Å). The film is one small, fully bonded network of about 2.3 g/cm³, which stands in for the glass. The channel's atoms with one, two and three bonds to O number 10, 1 and 0 at interface 1, and 10, 0 and 0 at interface 2. The cell is one of 48 networks that were annealed by switching bonds under a model of springs, with six H atoms on chosen sorts of site. The learned potential PET-MAD relaxed the lowest, and r²SCAN chose among eight for a low energy, a clean gap, a small field in the channel and a usual density. The cell was aged until 47 anneals and pushes with PET-MAD proposed nothing that r²SCAN put 0.01 eV lower. r²SCAN then relaxed its atoms and its period. A real interface has many local structures, and this is only one.", "method": "Plane-wave PAW DFT in our DFT code, with waves that fade out about a cutoff of 510 eV and end at 561, the one k-point (¼, ¼, ¼) and 0.01 eV of Gaussian smearing. The meta-GGA r²SCAN and the screened hybrid HSE06 each relaxed all the atoms, at a fixed lattice. The learned potential PET-MAD, which knows no charge, relaxed 64 starts near this site and proposed 29 forms. Rough neutral single points, and then the relaxed states' orbitals, suggested which charges could be stable with the Fermi level between about -0.2 and 1.4 eV on HSE06's scale below. No charge past ±4 was tried, nor past ±2 in a cell that differs from the clean one only by an O atom or an added H. r²SCAN relaxed the likeliest forms, and some that were built by rule, with the charge +2, +1, 0, −1, −2, −3 or −4. In each charge that it held, it also relaxed any new form among the lowest two that another learned potential found from those forms and 32 or more distortions. That search had two rounds, whose starts and forms are counted together, repeats included. The second had more and other distortions, and handed up to twice as many forms to r²SCAN. HSE06 relaxed the lowest of them and further starts, with the charge +2, +1, 0, −1, −2 or −3. Each charge's lowest state was then solved again, in every functional, with a free spin and a search for lower electronic states. A charge counts only if it stays at the defect. Its periodic images are removed by this study's own solution of Komsa and Pasquarello's model, with a Gaussian charge and a fitted dipole between layers of calculated permittivity, lined up at the far atoms. As a check, HSE06 relaxed each state again in a cell of twice the area, without that search. A layer's band edges are calculated apart, in the same functional on a k-mesh, and lined up by the potential at its inner atoms. They are the bulk material's, and lack a thin layer's confinement, though a monolayer's are those of the lone sheet. A crystal's have r²SCAN's shift from spin–orbit coupling, which nothing else has, and a glass's lie in the tails of its bands. No energy has vibrations or temperature.", "known_errors": "Against 10 measured levels of dangling bonds at Si and SiC under SiO₂, HSE06 was 0.58 eV off on average (28% of the gap). That failed our check, as it did no better between like cases than predicting no change. On Si its +1/0 levels were on average 0.31 eV too low (28%), and its 0/−1 levels 0.13 eV too high (12%). On SiC those of a C adatom over a second-layer C, which may not be the measured centre, were 2.01 eV too high (62%). Against 46 measured levels of main-group defects in bulk crystals, placed in the middle of such stacks' channels, HSE06 gave a value for 43, and was 0.13 eV off on average (7% of the gap). That missed our marks, but beat predicting no change between like cases. Against 24 measured levels of transition metals placed likewise, HSE06 was 0.18 eV off on average (13% of the gap). That passed our check. Against 9 measured levels in insulators, which are less surely assigned, HSE06 gave a value for 7, and was 0.54 eV off on average (8% of the insulator's calculated gap), mostly too low. That missed our marks, but beat predicting no change between like cases. Against 36 measured valence offsets at insulators, HSE06 was 0.73 eV off on average (36% of their size), mostly too low. That missed our marks, but beat predicting no change between like cases. HSE06's isotropic hyperfine couplings were a median of 22% from 9 measured ones. That missed our marks, but beat predicting no change between like cases. This stack's HSE06 barrier for holes from Si into amorphous SiO₂, as a mean over its interfaces, is 0.90 eV (20%) under the median of 4 laboratories' measurements. This stack's HSE06 barrier for electrons from the valence edge of Si into amorphous SiO₂, as a mean over its interfaces, is 0.34 eV (8%) under the median of 2 laboratories' measurements. A 4×4 k-mesh moved r²SCAN's formation energies of seven defects by up to 0.03 eV (about 1%) in a stack on Si that is 12 Å wide, and a Si vacancy's by 0.18 eV (about 5%) in one of 11 Å. The search for forms had one round unless the method says two, and it can miss a lower one, above all in a glass. After one round, a harder search put some charge over 0.1 eV lower in r²SCAN in 18 of 70 random defects, by 0.55 eV on average (19% of those formation energies) and up to 1.3. After two, a third round did so in 8 of 50 others, by 0.47 eV on average (23% of those formation energies) and up to 1.0. A state with fewer than two unpaired electrons had our DFT code's light search for lower electronic states, and its standard one lowered none of 180 such states. In 139 defects, VASP's r²SCAN levels on the same structures differed by 0.02 eV on average (0.8% of the first layer's HSE06 gap).", "notes": ["In r²SCAN charge +2 lies 0.89 eV lower, by its relaxation alone, once the defect has moved to a site nearby, which isn't counted here.", "In r²SCAN charge +1 lies 0.53 eV lower, by its relaxation alone, once the defect has moved to a site nearby, which isn't counted here.", "In r²SCAN charge −1 lies 0.31 eV lower, by its relaxation alone, once the defect has moved to a site nearby, which isn't counted here.", "In r²SCAN charge −2 lies 1.05 eV lower, by its relaxation alone, once the defect has moved to a site nearby, which isn't counted here.", "In charge +2 the atoms ended in different forms in HSE06 and r²SCAN, so part of their difference is one of structure.", "At a level outside the gap of Si, one of the two charges would in time give its carrier to those bands. It stays at the defect here, since this thin cell's gap is wider or its own atoms hold it."], "conventions": "Edges, levels and orbitals count from each functional's own valence edge of Si, where that layer comes nearest to the defect. A formation energy has the Fermi level there, and exchanges atoms with Si. A solid element has its r²SCAN structure, a dense k-mesh, and no spin unless it's Cr, Mn, Fe, Co or Ni. Atoms keep their numbers in the clean stack. The near atoms' places count from the defect's centre, with z across the layers. Each is at its periodic image nearest that, so a bond may cross the cell's edge. An IAO charge is an atom's charge in our DFT code's intrinsic atomic orbitals. A distortion includes any shift of whole layers against each other, which so small a cell can exaggerate.", "the_site_in_the_clean_stack_in_HSE06": {"atoms": [{"atom": "Si115", "bonds_angstrom": ["Si 2.361", "Si 2.363", "Si 2.369", "Si 2.390"], "bond_angles_degrees": [106.5, 107.3, 109.8, 109.8, 111.0, 112.3], "iao_charge": 0.0}], "distances_between_its_neighbours_angstrom": [3.79, 3.8, 3.87, 3.89, 3.92, 3.95]}, "band_edges_eV": {"HSE06": {"Si": {"valence": 0.0, "conduction": 1.13}, "amorphous SiO₂": {"valence": -3.5, "conduction": 3.97}}, "HISS": {"Si": {"valence": 0.0, "conduction": 1.41}, "amorphous SiO₂": {"valence": -4.0, "conduction": 4.55}}, "TASK": {"Si": {"valence": 0.0, "conduction": 1.0}, "amorphous SiO₂": {"valence": -3.26, "conduction": 5.23}}, "r²SCAN": {"Si": {"valence": 0.0, "conduction": 0.76}, "amorphous SiO₂": {"valence": -2.93, "conduction": 3.43}}, "G₀W₀ from HSE06, in the bulk crystal, on HSE06's scale, with no like correction to the defect's levels": {"known_error": "G₀W₀'s edges aren't shown to be better than the hybrids'. It has no vertex terms or vibrations, its gap of Si is 1.41 eV, or 26% over the 1.12 measured at room temperature, and a start from r²SCAN made seven crystals' gaps 6 to 15% narrower.", "Si": {"valence": -0.55, "conduction": 0.86}}}, "lowest held charges as the Fermi level rises through the gap of Si": {"HSE06": ["0", "−1"], "HISS": ["+1", "0", "−1"], "TASK": ["0", "−1", "−2"], "r²SCAN": ["0", "−1"]}, "charge_transition_levels": [{"charges": "+2/+1", "eV": {"HSE06": -0.32, "HISS": -0.2, "TASK": -0.5}, "against Si": {"under the valence edge": ["HSE06", "HISS", "TASK", "r²SCAN"]}, "in_HSE06": {"both_charges_can_be_the_lowest": true, "mass_weighted_distortion_angstrom_root_u": 2.3, "from the edges of Si, eV": {"over_valence": -0.32, "under_conduction": 1.45}, "from the edges of amorphous SiO₂, eV": {"over_valence": 3.18, "under_conduction": 4.3}, "at the fixed atoms of charge +2": {"relaxation_energy_eV": 0.15}, "eV in a cell of twice the area": -0.26}}, {"charges": "+1/0", "eV": {"HSE06": -0.16, "HISS": 0.13, "TASK": -0.33, "r²SCAN": -0.27}, "against Si": {"under the valence edge": ["HSE06", "TASK", "r²SCAN"], "in the gap": ["HISS"]}, "in_HSE06": {"both_charges_can_be_the_lowest": true, "mass_weighted_distortion_angstrom_root_u": 5.5, "from the edges of Si, eV": {"over_valence": -0.16, "under_conduction": 1.29}, "from the edges of amorphous SiO₂, eV": {"over_valence": 3.34, "under_conduction": 4.13}, "at the fixed atoms of charge +1": {"vertical_level_eV": 0.16, "relaxation_energy_eV": 0.33}, "eV in a cell of twice the area": -0.1}}, {"charges": "0/−1", "eV": {"HSE06": 0.83, "HISS": 1.05, "TASK": 0.69, "r²SCAN": 0.54}, "against Si": {"in the gap": ["HSE06", "HISS", "TASK", "r²SCAN"]}, "in_HSE06": {"both_charges_can_be_the_lowest": true, "mass_weighted_distortion_angstrom_root_u": 6.7, "from the edges of Si, eV": {"over_valence": 0.83, "under_conduction": 0.29}, "from the edges of amorphous SiO₂, eV": {"over_valence": 4.33, "under_conduction": 3.14}, "at the fixed atoms of charge 0": {"vertical_level_eV": 1.04, "relaxation_energy_eV": 0.21}, "at the fixed atoms of charge −1": {"vertical_level_eV": 0.42, "relaxation_energy_eV": 0.42}, "eV in a cell of twice the area": 0.84}}, {"charges": "−1/−2", "eV": {"HSE06": 1.15, "HISS": 1.51, "TASK": 0.94, "r²SCAN": 0.92}, "against Si": {"over the conduction edge": ["HSE06", "HISS", "r²SCAN"], "in the gap": ["TASK"]}, "in_HSE06": {"both_charges_can_be_the_lowest": true, "from the edges of Si, eV": {"over_valence": 1.15, "under_conduction": -0.02}, "from the edges of amorphous SiO₂, eV": {"over_valence": 4.65, "under_conduction": 2.83}, "at the fixed atoms of charge −1": {"vertical_level_eV": 1.32}, "at the fixed atoms of charge −2": {"vertical_level_eV": 0.79, "relaxation_energy_eV": 0.36}, "eV in a cell of twice the area": 1.05}}], "U = E(q+1) + E(q−1) − 2E(q), in eV, by q": {"+1": {"HSE06": 0.16, "HISS": 0.33, "TASK": 0.17}, "0": {"HSE06": 0.99, "HISS": 0.92, "TASK": 1.02, "r²SCAN": 0.81}, "−1": {"HSE06": 0.31, "HISS": 0.46, "TASK": 0.24}}, "charge_states": [{"charge": "+2", "formation_energy_eV": {"HSE06": 4.55, "HISS": 4.67, "r²SCAN": 4.84}, "in_HSE06": {"net_spin_moment_mu_B": 0, "atoms": [{"atom": "Si98", "bonds_angstrom": {"Si86": 2.299, "Si119": 2.311, "Si110": 2.321}, "bond_angles_degrees": [115.8, 116.6, 117.8], "iao_charge": 0.18, "iao_charge_in_the_clean_stack": 0.0}, {"atom": "Si97", "bonds_angstrom": {"Si114": 2.377, "Si109": 2.39, "Si85": 2.482}, "bond_angles_degrees": [96.3, 100.5, 107.8], "iao_charge": -0.02, "iao_charge_in_the_clean_stack": 0.0}, {"atom": "Si107", "bonds_angstrom": {"Si113": 2.316, "Si95": 2.328, "Si118": 2.335}, "bond_angles_degrees": [115.9, 116.7, 118.8], "iao_charge": 0.2, "iao_charge_in_the_clean_stack": 0.0}, {"atom": "Si127", "bonds_angstrom": {"Si136": 2.407, "Si138": 2.464, "Si140": 2.508}, "bond_angles_degrees": [100.0, 102.6, 107.1], "iao_charge": -0.16, "iao_charge_in_the_clean_stack": -0.14}], "distances_across_the_defect_angstrom": {"Si97–Si127": 2.84, "Si98–Si97": 3.97, "Si107–Si127": 3.98, "Si98–Si127": 4.01, "Si97–Si107": 4.04, "Si98–Si107": 4.46}, "largest_move_of_a_host_atom_angstrom": {"within 5 Å": 0.75, "beyond": 0.59}, "localised_orbitals": [{"eV": -0.18, "spin": "both", "filling": 0.0, "largest_shares": {"Si107": 0.22, "Si98": 0.18, "Si127": 0.04}}, {"eV": 0.19, "spin": "both", "filling": 0.0, "share_on_the_near_atoms": 0.6, "largest_shares": {"Si98": 0.2, "Si107": 0.18, "Si100": 0.03}}, {"eV": 0.7, "spin": "both", "filling": 0.0, "largest_shares": {"Si97": 0.2, "Si127": 0.17, "Si85": 0.07, "Si140": 0.04}}], "included_correction_for_periodic_images_eV": 0.21, "near_atoms_angstrom": {"Si127": [0.3, 0.18, 1.86], "Si97": [1.67, 0.97, -0.5], "Si98": [-2.26, 1.25, -1.03], "Si107": [-0.09, -2.64, -0.93], "Si140": [-1.71, -1.01, 2.76], "Si85": [1.74, 1.01, -2.98], "Si136": [2.13, -1.03, 2.87], "Si114": [1.89, 3.29, -0.03], "Si109": [3.8, -0.04, -0.18], "Si138": [0.11, 2.32, 3.06], "Si119": [-1.91, 3.36, -0.15], "Si113": [1.9, -3.37, -0.01], "Si110": [-3.94, -0.02, -0.04], "Si95": [-0.08, -2.27, -3.22], "Si86": [-1.96, 1.05, -3.3], "Si118": [-2.06, -3.41, 0.08], "Si131": [-1.86, 3.29, 2.15]}}, "change of HSE06's formation energy in a cell of twice the area, eV": -0.04}, {"charge": "+1", "formation_energy_eV": {"HSE06": 4.22, "HISS": 4.47, "r²SCAN": 4.18}, "in_HSE06": {"net_spin_moment_mu_B": 1, "atoms": [{"atom": "Si98", "bonds_angstrom": {"Si86": 2.305, "Si110": 2.32, "Si119": 2.331}, "bond_angles_degrees": [112.7, 113.7, 116.0], "iao_charge": 0.1, "iao_charge_in_the_clean_stack": 0.0}, {"atom": "Si97", "bonds_angstrom": {"Si114": 2.375, "Si109": 2.393, "Si85": 2.494}, "bond_angles_degrees": [95.5, 99.7, 107.6], "iao_charge": 0.0, "iao_charge_in_the_clean_stack": 0.0}, {"atom": "Si107", "bonds_angstrom": {"Si95": 2.335, "Si113": 2.345, "Si118": 2.346}, "bond_angles_degrees": [110.8, 111.3, 114.9], "iao_charge": 0.01, "iao_charge_in_the_clean_stack": 0.0}, {"atom": "Si127", "bonds_angstrom": {"Si136": 2.404, "Si138": 2.453, "Si140": 2.503}, "bond_angles_degrees": [100.0, 102.3, 107.2], "iao_charge": -0.14, "iao_charge_in_the_clean_stack": -0.14}], "distances_across_the_defect_angstrom": {"Si97–Si127": 2.79, "Si107–Si127": 3.78, "Si97–Si107": 3.82, "Si98–Si97": 3.84, "Si98–Si127": 3.89, "Si98–Si107": 4.04}, "largest_move_of_a_host_atom_angstrom": {"within 5 Å": 0.79, "beyond": 0.62}, "hirshfeld_spins": {"Si107": 0.37, "Si98": 0.18}, "hyperfine_couplings_MHz": [{"atom": "Si107", "isotope": "Si-29", "isotropic": -154.7, "principal_values": [-248.0, -108.5, -107.6]}, {"atom": "Si98", "isotope": "Si-29", "isotropic": -53.6, "principal_values": [-97.7, -31.6, -31.4]}, {"atom": "Si127", "isotope": "Si-29", "isotropic": -61.8, "principal_values": [-72.5, -58.4, -54.6]}, {"atom": "Si97", "isotope": "Si-29", "isotropic": -23.1, "principal_values": [-25.7, -22.6, -20.9]}], "localised_orbitals": [{"eV": -0.51, "spin": "up", "filling": 1.0, "share_on_the_near_atoms": 0.6, "largest_shares": {"Si107": 0.21, "Si98": 0.1, "Si127": 0.05, "Si97": 0.03}}, {"eV": 0.24, "spin": "up", "filling": 0.0, "share_on_the_near_atoms": 0.6, "largest_shares": {"Si98": 0.25, "Si107": 0.12}}, {"eV": 0.28, "spin": "down", "filling": 0.0, "share_on_the_near_atoms": 0.7, "largest_shares": {"Si98": 0.26, "Si107": 0.14, "Si127": 0.05}}, {"eV": 0.79, "spin": "down", "filling": 0.0, "share_on_the_near_atoms": 0.63, "largest_shares": {"Si107": 0.26, "Si98": 0.12, "Si113": 0.04}}], "included_correction_for_periodic_images_eV": 0.06, "near_atoms_angstrom": {"Si127": [0.33, 0.19, 1.86], "Si97": [1.66, 0.97, -0.46], "Si107": [-0.14, -2.38, -0.87], "Si98": [-2.14, 1.13, -1.0], "Si140": [-1.68, -1.0, 2.74], "Si85": [1.73, 0.99, -2.95], "Si136": [2.13, -1.03, 2.88], "Si119": [-1.88, 3.29, -0.16], "Si113": [1.83, -3.32, -0.03], "Si114": [1.9, 3.29, -0.03], "Si109": [3.81, -0.05, -0.18], "Si138": [0.12, 2.32, 3.06], "Si110": [-3.92, -0.03, -0.06], "Si95": [-0.09, -2.29, -3.2], "Si118": [-2.04, -3.41, 0.04], "Si86": [-1.98, 1.04, -3.29], "Si131": [-1.84, 3.28, 2.14]}}, "change of HSE06's formation energy in a cell of twice the area, eV": 0.03, "higher_forms_without_the_electronic_search": {"r²SCAN": [{"eV_higher": 0.39, "net_spin_moment_mu_B": 1, "new_bonds_angstrom": {"Si127–O192": 1.88}}]}}, {"charge": "0", "formation_energy_eV": {"HSE06": 4.06, "HISS": 4.59, "r²SCAN": 3.91}, "in_HSE06": {"net_spin_moment_mu_B": 0, "atoms": [{"atom": "Si98", "bonds_angstrom": {"Si86": 2.342, "Si110": 2.353, "Si119": 2.476}, "bond_angles_degrees": [99.0, 99.9, 107.9], "iao_charge": -0.02, "iao_charge_in_the_clean_stack": 0.0}, {"atom": "Si97", "bonds_angstrom": {"Si114": 2.367, "Si109": 2.383, "Si85": 2.512}, "bond_angles_degrees": [95.5, 99.4, 108.8], "iao_charge": 0.01, "iao_charge_in_the_clean_stack": 0.0}, {"atom": "Si107", "bonds_angstrom": {"Si95": 2.358, "Si118": 2.377, "Si113": 2.473}, "bond_angles_degrees": [99.9, 100.3, 109.7], "iao_charge": -0.03, "iao_charge_in_the_clean_stack": 0.0}, {"atom": "Si127", "bonds_angstrom": {"Si136": 2.384, "Si138": 2.431, "Si140": 2.511}, "bond_angles_degrees": [99.9, 102.6, 108.4], "iao_charge": -0.13, "iao_charge_in_the_clean_stack": -0.14}], "distances_across_the_defect_angstrom": {"Si97–Si127": 2.77, "Si98–Si107": 2.97, "Si98–Si97": 3.56, "Si107–Si127": 3.59, "Si98–Si127": 3.6, "Si97–Si107": 3.63}, "largest_move_of_a_host_atom_angstrom": {"within 5 Å": 0.78, "beyond": 1.29}, "localised_orbitals": [{"eV": 0.98, "spin": "both", "filling": 0.0, "share_on_the_near_atoms": 0.62, "largest_shares": {"Si98": 0.16, "Si107": 0.16, "Si119": 0.06, "Si113": 0.06}}, {"eV": 1.26, "spin": "both", "filling": 0.0, "share_on_the_near_atoms": 0.61, "largest_shares": {"Si97": 0.16, "Si127": 0.14, "Si85": 0.07, "Si74": 0.05}}], "included_correction_for_periodic_images_eV": 0.0, "near_atoms_angstrom": {"Si127": [0.39, 0.22, 1.9], "Si97": [1.72, 0.99, -0.4], "Si98": [-1.78, -0.93], "Si107": [-0.36, -1.95, -0.86], "Si140": [-1.65, -0.98, 2.73], "Si119": [-1.79, 3.02, -0.19], "Si85": [1.73, 0.99, -2.92], "Si113": [1.65, -3.14, -0.07], "Si136": [2.16, -1.02, 2.91], "Si114": [1.94, 3.31, -0.01], "Si109": [3.86, -0.03, -0.17], "Si138": [0.15, 2.33, 3.09], "Si110": [-3.88, -0.03, -0.11], "Si95": [-0.15, -2.27, -3.18], "Si86": [-2.0, 1.0, -3.24], "Si118": [-2.07, -3.37, 0.0], "Si131": [-1.8, 3.25, 2.12]}}, "change of HSE06's formation energy in a cell of twice the area, eV": 0.09, "higher_forms_without_the_electronic_search": {"HSE06": [{"eV_higher": 0.35, "net_spin_moment_mu_B": 2}], "r²SCAN": [{"eV_higher": 0.32, "net_spin_moment_mu_B": 2}, {"eV_higher": 0.55, "net_spin_moment_mu_B": 0}, {"eV_higher": 0.86, "net_spin_moment_mu_B": 0, "new_bonds_angstrom": {"Si127–O192": 1.65}, "broken_bonds_angstrom": {"Si140–O192": 3.09}}]}}, {"charge": "−1", "formation_energy_eV": {"HSE06": 4.89, "HISS": 5.64, "r²SCAN": 4.45}, "in_HSE06": {"net_spin_moment_mu_B": 1, "atoms": [{"atom": "Si98", "bonds_angstrom": {"Si86": 2.366, "Si110": 2.374, "Si119": 2.493}, "bond_angles_degrees": [96.6, 97.3, 105.1], "iao_charge": 0.02, "iao_charge_in_the_clean_stack": 0.0}, {"atom": "Si97", "bonds_angstrom": {"Si114": 2.359, "Si109": 2.363, "Si85": 2.386}, "bond_angles_degrees": [99.3, 103.9, 106.4], "iao_charge": -0.12, "iao_charge_in_the_clean_stack": 0.0}, {"atom": "Si107", "bonds_angstrom": {"Si95": 2.375, "Si118": 2.398, "Si113": 2.482}, "bond_angles_degrees": [97.9, 98.5, 109.1], "iao_charge": 0.01, "iao_charge_in_the_clean_stack": 0.0}, {"atom": "Si127", "bonds_angstrom": {"Si136": 2.347, "Si138": 2.359, "Si140": 2.398}, "bond_angles_degrees": [105.7, 109.0, 109.7], "iao_charge": -0.3, "iao_charge_in_the_clean_stack": -0.14}], "distances_across_the_defect_angstrom": {"Si98–Si107": 2.79, "Si97–Si127": 3.42, "Si98–Si97": 3.45, "Si97–Si107": 3.57, "Si98–Si127": 3.6, "Si107–Si127": 3.63}, "largest_move_of_a_host_atom_angstrom": {"within 5 Å": 0.52, "beyond": 1.32}, "hirshfeld_spins": {"Si97": 0.26, "Si127": 0.25, "Si85": 0.06, "Si140": 0.05}, "hyperfine_couplings_MHz": [{"atom": "Si97", "isotope": "Si-29", "isotropic": -411.8, "principal_values": [-470.4, -384.2, -380.8]}, {"atom": "Si127", "isotope": "Si-29", "isotropic": -279.7, "principal_values": [-337.3, -252.2, -249.7]}, {"atom": "Si140", "isotope": "Si-29", "isotropic": -60.3, "principal_values": [-69.9, -56.6, -54.4]}, {"atom": "Si85", "isotope": "Si-29", "isotropic": -40.8, "principal_values": [-52.0, -36.3, -34.1]}], "localised_orbitals": [{"eV": -0.08, "spin": "up", "filling": 1.0, "share_on_the_near_atoms": 0.49, "largest_shares": {"Si127": 0.14, "Si107": 0.07, "Si97": 0.04, "Si136": 0.04}}, {"eV": 0.19, "spin": "down", "filling": 1.0, "share_on_the_near_atoms": 0.7, "largest_shares": {"Si127": 0.21, "Si97": 0.12, "Si107": 0.07, "Si98": 0.05}}, {"eV": 0.44, "spin": "up", "filling": 1.0, "share_on_the_near_atoms": 0.72, "largest_shares": {"Si97": 0.24, "Si127": 0.19, "Si85": 0.06, "Si140": 0.04}}, {"eV": 1.3, "spin": "down", "filling": 0.0, "share_on_the_near_atoms": 0.69, "largest_shares": {"Si127": 0.17, "Si97": 0.17, "Si107": 0.06, "Si98": 0.05}}, {"eV": 1.41, "spin": "up", "filling": 0.0, "share_on_the_near_atoms": 0.52, "largest_shares": {"Si98": 0.14, "Si107": 0.12, "Si119": 0.06, "Si113": 0.05}}, {"eV": 1.45, "spin": "down", "filling": 0.0, "share_on_the_near_atoms": 0.43, "largest_shares": {"Si98": 0.09, "Si107": 0.07, "Si97": 0.04, "Si119": 0.04}}], "included_correction_for_periodic_images_eV": 0.04, "near_atoms_angstrom": {"Si98": [-1.66, 0.61, -0.9], "Si107": [-0.36, -1.85, -0.84], "Si97": [1.76, 1.02, -0.71], "Si127": [0.14, 0.1, 2.17], "Si119": [-1.75, 3.0, -0.19], "Si113": [1.64, -3.11, -0.08], "Si140": [-1.83, -1.01, 2.95], "Si136": [2.05, -1.03, 2.94], "Si85": [1.85, 1.07, -3.09], "Si110": [-3.82, -0.02, -0.13], "Si114": [1.96, 3.28, -0.08], "Si109": [3.85, 0.01, -0.26], "Si138": [0.09, 2.25, 3.14], "Si95": [-0.12, -2.23, -3.17], "Si86": [-1.93, 1.01, -3.22], "Si118": [-2.04, -3.33, 0.02], "Si131": [-1.82, 3.22, 2.12]}}, "change of HSE06's formation energy in a cell of twice the area, eV": 0.1, "higher_forms_without_the_electronic_search": {"r²SCAN": [{"eV_higher": 0.05, "net_spin_moment_mu_B": 1}, {"eV_higher": 0.77, "net_spin_moment_mu_B": 1, "new_bonds_angstrom": {"Si127–O192": 1.66}, "broken_bonds_angstrom": {"Si140–O192": 3.11}}]}}, {"charge": "−2", "formation_energy_eV": {"HSE06": 6.04, "HISS": 7.15, "r²SCAN": 5.37}, "in_HSE06": {"net_spin_moment_mu_B": 0, "atoms": [{"atom": "Si98", "bonds_angstrom": {"Si86": 2.42, "Si110": 2.485, "Si119": 2.517}, "bond_angles_degrees": [91.4, 92.1, 96.3], "iao_charge": 0.07, "iao_charge_in_the_clean_stack": 0.0}, {"atom": "Si97", "bonds_angstrom": {"Si85": 2.344, "Si114": 2.363, "Si109": 2.413}, "bond_angles_degrees": [96.7, 100.5, 104.4], "iao_charge": -0.2, "iao_charge_in_the_clean_stack": 0.0}, {"atom": "Si107", "bonds_angstrom": {"Si95": 2.386, "Si118": 2.393, "Si113": 2.465}, "bond_angles_degrees": [97.2, 99.3, 109.3], "iao_charge": 0.02, "iao_charge_in_the_clean_stack": 0.0}, {"atom": "Si127", "bonds_angstrom": {"Si140": 2.344, "Si138": 2.346, "Si136": 2.353}, "bond_angles_degrees": [105.8, 107.9, 110.9], "iao_charge": -0.41, "iao_charge_in_the_clean_stack": -0.14}], "distances_across_the_defect_angstrom": {"Si98–Si107": 2.66, "Si98–Si97": 3.01, "Si98–Si127": 3.33, "Si97–Si107": 3.51, "Si107–Si127": 3.59, "Si97–Si127": 3.62}, "largest_move_of_a_host_atom_angstrom": {"within 5 Å": 0.74, "beyond": 0.21}, "localised_orbitals": [{"eV": 0.59, "spin": "both", "filling": 1.0, "share_on_the_near_atoms": 0.72, "largest_shares": {"Si127": 0.23, "Si107": 0.08, "Si97": 0.06, "Si98": 0.06}}, {"eV": 0.83, "spin": "both", "filling": 1.0, "share_on_the_near_atoms": 0.71, "largest_shares": {"Si97": 0.21, "Si127": 0.17, "Si85": 0.05, "Si110": 0.04}}, {"eV": 1.81, "spin": "both", "filling": 0.0, "share_on_the_near_atoms": 0.53, "largest_shares": {"Si98": 0.13, "Si107": 0.1, "Si119": 0.07, "Si113": 0.04}}], "included_correction_for_periodic_images_eV": 0.22, "near_atoms_angstrom": {"Si98": [-1.36, 0.59, -0.8], "Si107": [-0.35, -1.86, -0.81], "Si97": [1.61, 1.04, -0.86], "Si127": [-0.03, 0.06, 2.21], "Si119": [-1.72, 3.01, -0.19], "Si113": [1.66, -3.11, -0.08], "Si136": [1.94, -1.01, 2.92], "Si110": [-3.69, 0.03, -0.14], "Si140": [-1.93, -1.02, 3.06], "Si109": [3.75, 0.06, -0.33], "Si86": [-1.84, 1.01, -3.13], "Si114": [1.97, 3.27, -0.14], "Si138": [0.05, 2.22, 3.14], "Si95": [-0.08, -2.22, -3.15], "Si85": [1.93, 1.13, -3.18], "Si118": [-2.04, -3.33, 0.03], "Si131": [-1.83, 3.23, 2.11]}}, "change of HSE06's formation energy in a cell of twice the area, eV": 0.01, "higher_forms_without_the_electronic_search": {"r²SCAN": [{"eV_higher": 0.8, "net_spin_moment_mu_B": 0, "new_bonds_angstrom": {"Si98–Si140": 2.63, "Si107–Si140": 2.61, "Si127–O192": 1.68}, "broken_bonds_angstrom": {"Si130–Si140": 2.72, "Si140–O192": 3.17}}]}}], "charges_tried_and_not_held": {"HSE06": {"−3": "an electron lay in the stack's own empty states, wholly or in part"}, "r²SCAN": {"−3": "an electron lay in the stack's own empty states, wholly or in part", "−4": "an electron lay in the stack's own empty states, wholly or in part"}}, "agreement_of_the_functionals": {"formation_energies_of_one_sign": "5 of 5"}, "run_times": ["r²SCAN relaxation in our DFT code, 74 runs (272 to 273 atoms): 68 to 1,903 s each on 16 vCPUs (AMD EPYC, AMD EPYC 9755, Intel Xeon, Intel Xeon 6975P-C, Intel Xeon Platinum 8259CL, Intel Xeon Platinum 8488C).", "search of the defect's forms with the learned potential PET-MAD, 2 runs (272 atoms): 467 to 521 s each on 16 vCPUs (AMD EPYC).", "r²SCAN single point with a search for lower states in our DFT code, 11 runs (272 to 273 atoms): 159 to 1,600 s each on 16 vCPUs (AMD EPYC, Intel Xeon, Intel Xeon Platinum 8488C).", "r²SCAN rough single points on the proposed forms in our DFT code, 6 runs (272 atoms): 76 to 216 s each on 16 vCPUs (AMD EPYC, Intel Xeon, Intel Xeon 6975P-C).", "relaxations with a learned potential, and not DFT, 10 runs (272 atoms): 5 to 16 s each on one shared H100.", "HSE06 relaxation in our DFT code, 8 runs (272 to 273 atoms): 340 to 1,642 s each on 16 vCPUs (AMD EPYC, Intel Xeon, Intel Xeon 6975P-C).", "HSE06 single point with a search for lower states in our DFT code (273 atoms): 35 s on one H200.", "HSE06 single point with a search for lower states in our DFT code, 11 runs (272 atoms): 36 to 69 s each on one H100.", "r²SCAN single point with a search for lower states in our DFT code, 3 runs (272 atoms): 29 to 39 s each on one H100.", "HISS single point with a search for lower states in our DFT code, 5 runs (272 atoms): 50 to 57 s each on one H100.", "HISS single point with a search for lower states in our DFT code (273 atoms): 85 s on one H200.", "TASK single point with a search for lower states in our DFT code, 5 runs (272 atoms): 12 to 28 s each on one H100.", "TASK single point with a search for lower states in our DFT code (273 atoms): 125 s on 16 vCPUs (AMD EPYC).", "r²SCAN relaxation in our DFT code (273 atoms): 12 s on one H100.", "HSE06 relaxation in our DFT code (546 atoms): 43 s on one H200.", "HSE06 relaxation in our DFT code, 5 runs (545 atoms): 46 to 111 s each on one H100."]}